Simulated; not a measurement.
{"fragment": "CH3CH", "formula": "C2H4", "face": "Mo(110)", "about": "Part of a network of reactions for the thermal atomic layer deposition of Mo on itself. The slab was cut from the crystal at rev-vdW-DF2's lattice (a = 3.149 Å), and is 6.7 Å thick, with its lowest 50% of atoms held. In rev-vdW-DF2's tests of this slab with Cl, CO and an adatom, a finer k-mesh than the energies' moved an energy of adsorption by up to 0.03 eV (1.5%), a wider cell (where the site was the same) by 0.02 eV (0.8%), and more held layers by 0.02 eV (0.9%), where the percentages are of those energies' mean size. ", "method": "Plane-wave PAW DFT. rev-vdW-DF2 made the structures and vibrations, from starts that learned potentials proposed, and r²SCAN+rVV10, optB88-vdW and RPBE are single points on those structures. optB88-vdW is close kin to rev-vdW-DF2, so their agreement shows little, and RPBE has no dispersion, so it binds large fragments too weakly. A star marks what is adsorbed. Each fragment is alone in its cell on a clean face, where a film that grows is crowded and rough. Energies are electronic, with no zero-point energy unless they say so. The slab is Mo64, with its lowest 32 atoms held, in a cell of 1.12 nm² by 22.5 Å, with a dipole correction. Its k-mesh is 2×2 shifted for structures and 3×3 for energies, which are extrapolated from a Gaussian smearing of 0.2 eV. Each energy had a search for lower electronic states. rev-vdW-DF2's also tested for a magnet, and the other methods have spin only where it found one. Free molecules and solids were relaxed in rev-vdW-DF2 too, in cells and meshes of their own, and each method has one cutoff for them and the slab. Atoms count as bonded within 1.22 times the sum of their covalent radii plus 0.1 Å, and hollows of different stacking aren't told apart. Wavenumbers are with the slab held still, so by the reduced mass the stretch of a bond to one of its atoms is too low, by up to about half where that atom is much the lighter.", "search": "The learned potential PET-MAD relaxed 40 starts, which were made by docking it at random sites. It then tried 16 changes to the lowest. Another learned potential relaxed 96 more starts. DFT relaxed 5 of the proposed structures.", "known_errors": ["Against 9 binding energies of H, O and small molecules on Ru, Rh and Ir, derived from measurements, the mean absolute error was 0.33 eV (29% of the mean size) in rev-vdW-DF2, 0.49 (43%) in r²SCAN+rVV10, 0.33 (29%) in optB88-vdW and 0.29 (25%) in RPBE. In rev-vdW-DF2, all of them were too strong. RPBE's error is mostly that of NH₃ and two alkanes, which it binds too weakly or not at all. In rev-vdW-DF2, 7 differences between them of over 0.2 eV (0.61 on average) were 25% off, and 100% had the right sign. So rev-vdW-DF2 missed our pass mark (0.2 eV and 25%, with differences under 50% off and 85% right in sign). Trends between faces are barely tested. No measured case had a halogen, a precursor or a large ligand, or was on Mo or a compound.", "A random 75 early fragments were searched again, about three times as hard and from another seed. In rev-vdW-DF2 that found a state over 0.1 eV lower (3% of a mean formation energy) in 6 of them, by at most 0.8 eV. The larger ones among them had had about 50 to 65 starts on PET-MAD, where later ones have 112."], "first_starts_that_became_something_else_on_PET-MAD": {"CHC* + 3 H*": 1}, "formation_energy_eV": {"reaction": "2 CH4(g) → CH3CH* + 2 H2(g)", "rev-vdW-DF2": 0.76, "r²SCAN+rVV10": 0.81, "optB88-vdW": 0.84, "RPBE": 1.62, "range": "0.86 eV, 85% of their mean size (0.08 eV without RPBE)", "signs": "agree"}, "in_rev-vdW-DF2": {"bonded": "C to 3 Mo; H to 1 Mo (×2); C to 1 Mo", "bonds_to_the_slab_Å": {"C1–Mo(s)": [2.15, 2.23, 2.23], "H2–Mo(s)": [2.01], "C3–Mo(s)": [2.5], "H4–Mo(s)": [2.02]}, "own_bonds_Å": {"C1–H2": 1.16, "C1–C3": 1.51, "C3–H4": 1.18, "C3–H5": 1.1, "C3–H6": 1.1}, "bader_charge_e": -0.76, "bader_charges_e": {"C1": -0.71, "H2": -0.03, "C3": -0.04, "H4": -0.06, "H5": 0.04, "H6": 0.04}, "work_function_eV": {"clean": 4.84, "with_it": 4.44}, "d_band_centre_of_the_bonded_atoms_when_clean_eV": -0.21, "largest_move_of_a_slab_atom_Å": 0.12, "wavenumbers_cm-1": "145 193 262 326 358 424 596 956 974 1057 1236 1282 1395 1529 2154 2329 2940 3001", "poses_and_their_eV_above_it_on_the_structures_mesh": [["C to 3 Mo; H to 1 Mo (×2); C to 1 Mo", 0.0], ["C to 3 Mo; H to 1 Mo", 0.11]], "structure_Å": "C1 0.00 0.00 1.49; H2 -0.97 0.48 1.92; C3 1.10 0.27 2.49; H4 2.08 0.72 2.02; H5 0.83 1.00 3.26; H6 1.51 -0.65 2.95; Mo(s) -0.30 -1.60 0.09; Mo(s) -1.33 1.04 0.03; Mo(s) 1.46 0.96 0.11"}, "run_times": ["a search for a fragment's poses with the learned potential PET-MAD (70 atoms): 89 s on 16 vCPUs (AMD EPYC).", "relaxations with a learned potential, and not DFT (70 atoms): 12 s on one shared H100.", "rev-vdW-DF2 relaxation of a slab, 6 runs (64 to 70 atoms): 29 to 95 s each on 16 vCPUs (AMD EPYC).", "rev-vdW-DF2 single point on a slab, with a search for lower electronic states, 3 runs (64 to 70 atoms): 19 to 242 s each on 16 vCPUs (AMD EPYC).", "r²SCAN+rVV10 single point on a slab, with a search for lower electronic states, 2 runs (64 to 70 atoms): 123 to 200 s each on 16 vCPUs (AMD EPYC).", "optB88-vdW single point on a slab, with a search for lower electronic states, 2 runs (64 to 70 atoms): 37 to 56 s each on 16 vCPUs (AMD EPYC).", "RPBE single point on a slab, with a search for lower electronic states, 2 runs (64 to 70 atoms): 32 to 35 s each on 16 vCPUs (AMD EPYC).", "rev-vdW-DF2 force constants of an adsorbate by finite differences in the DFT code (70 atoms): 579 s on 16 vCPUs (AMD EPYC)."]}